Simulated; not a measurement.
{"formula": "Ti4InGeC2", "space_group": "P-6m2", "property": "plasma frequency and Fermi velocity", "method": {"name": "r²SCAN", "program": "The DFT code and BoltzTraP2 26.3.1", "known_error": "In our tests on 28 metals, its plasma frequencies missed the measured ones by 13% in the median and were mostly too high, most of all in the magnets Fe and FeSn, at 1.7 and 2.6 times the measured."}, "notes": ["BoltzTraP2 interpolated the bands from 1014 irreducible k-points. The sums over the Fermi surface are at 300 K, without spin–orbit coupling. The plasma frequency is Drude's, unscreened. All electrons are taken to have one mean free path λ, which isn't calculated. Correlations that make electrons heavier are left out."], "values": {"plasma_frequency_eV": 3.62, "rms_fermi_velocity_1e5_m_per_s": 4.37, "resistivity_times_mean_free_path_1e-16_ohm_m2": 16.7, "lowest_plasma_frequency_eV": 2.65, "highest_plasma_frequency_eV": 4.01, "resistivity_times_mean_free_path_along_best_axis_1e-16_ohm_m2": 13.6, "resistivity_times_mean_free_path_along_worst_axis_1e-16_ohm_m2": 30.9}, "structure": {"cell": {"a": 3.11, "c": 13.516}, "sites": [["Ti", "2g", 0, 0, 0.3461], ["Ti", "2h", "1/3", "2/3", 0.1791], ["In", "1a", 0, 0, 0], ["Ge", "1d", "1/3", "2/3", 0.5], ["C", "2i", "2/3", "1/3", 0.2611]], "relaxed_in": "r²SCAN", "starting_structure": "a calculated one from the Open Quantum Materials Database"}, "ground_state": {"method": "r²SCAN", "program": "dft", "energy_above_hull_meV_per_atom": 9, "magnetic_order": "none"}, "notes_on_the_results": {"notes": ["The plasma frequency is 4.01 eV in the ab plane and 2.65 along c, with a root mean square of 3.62. On their own k-mesh, these sums have 0.37 states per eV and atom at the Fermi level.", "The resistivity times λ is 13.6 × 10⁻¹⁶ Ω m² in the ab plane and 30.9 along c, with a harmonic mean of 16.7."]}, "run_times": {"this_property": ["r²SCAN single point with band energies, 2 runs (8 atoms, 507 k-points): 15 s (bands at 81 k-points) and 18 s (bands at 144 k-points) on 4 vCPUs (AMD EPYC).", "r²SCAN single point with band energies, 5 runs (8 atoms, 507 k-points): from 8 s (bands at 340 k-points) to 19 s (bands at 1,014 k-points) on 16 vCPUs (AMD EPYC), summing to 69 s.", "BoltzTraP2, band interpolation and Boltzmann transport, 4 runs (8 atoms, 6 bands): from 5 s (81 irreducible k-points) to 12 s (1,014 irreducible k-points) on 4 vCPUs (AMD EPYC), summing to 28 s.", "Together these used 22 vCPU-minutes."]}}